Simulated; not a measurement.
{"formula": "Zr2AlSi3", "space_group": "Amm2", "property": "relaxed structure and formation energy", "method": {"name": "r²SCAN", "program": "dft", "known_error": "On alloys and other crystals with few anions or none in our tests, it missed measured formation enthalpies by 0.05 eV per atom and volumes by 1.5% on average. Its competing phases and elements may have used any of our builds. Put on one zero, their energies agreed within 0.13 meV per atom in nine of ten, but about one magnetic run in fifty ended in another state."}, "notes": ["A learned potential took the relaxation's first steps, and DFT finished it. No distortion of lower symmetry was looked for, except any that an order of spins or orbitals brings, so the crystal may be unstable against one.", "The hull is built from a list of measured and predicted phases of these elements, in the same method. Most of those were relaxed by a learned potential and then loosely by DFT, which in a few left the potential's cell as it was.", "In our tests the cohesive energies of 22 transition metals missed by 0.4 eV per atom on average, and a compound carries its elements' errors in proportion.", "The states at the Fermi level are averaged over about 0.1 eV.", "A label such as Zr1 counts that element's sites, in the structure's order.", "The formation energy is relative to ω-Zr (lower in r²SCAN than its usual form), fcc Al and diamond Si.", "Our list of phases has no other structure of this formula, so none was compared."], "values": {"formation_energy_eV_per_atom": -0.645, "energy_above_hull_meV_per_atom": 19, "cohesive_energy_eV_per_atom": 5.47, "band_gap_eV": 0.0, "states_at_fermi_level_per_eV_per_atom": 0.25, "unenhanced_sommerfeld_coefficient_mJ_per_K2_per_mol_of_atoms": 0.6, "density_g_per_cm3": 4.76, "volume_Å3_per_atom": 17.09, "magnetic_order": "none", "dimensions_of_bonding": 3, "is_polar": true, "nearest_neighbours_Å": {"Si–Si": 2.46, "Al–Si": 2.65, "Zr–Si": 2.72}, "neighbours": {"Zr1": "8 Si (4 at 2.72, 2 at 2.87 and 2 at 2.95 Å), 2 Al at 2.90 Å and 2 Zr at 3.45 Å", "Zr2": "8 Si (4 at 2.72, 2 at 2.91 and 2 at 2.95 Å), 2 Al at 2.88 Å and 2 Zr at 3.45 Å", "Al": "4 Si at 2.65 Å and 4 Zr (2 at 2.88 and 2 at 2.90 Å)", "Si1": "2 Si at 2.46 Å (98° apart) and 6 Zr (4 at 2.72 and 2 at 2.95 Å)", "Si2": "2 Si at 2.46 Å (98° apart) and 6 Zr (4 at 2.72 and 2 at 2.95 Å)", "Si3": "4 Al at 2.65 Å and 4 Zr (2 at 2.87 and 2 at 2.91 Å)"}, "shortest_distances_of_other_pairs_Å": {"Al–Al": 3.71}, "lowest_mixture_of_other_formulas": [{"formula": "ZrSi2", "space_group": "Cmcm", "share_of_atoms": 0.667, "formation_energy_eV_per_atom": -0.658, "structure_is_from": "the Materials Project"}, {"formula": "ZrAl3", "space_group": "I4/mmm", "share_of_atoms": 0.222, "formation_energy_eV_per_atom": -0.525, "structure_is_from": "the Materials Project"}, {"formula": "ZrSi", "space_group": "Cmcm", "share_of_atoms": 0.111, "formation_energy_eV_per_atom": -0.98, "structure_is_from": "the Materials Project"}], "energy_above_that_mixture_meV_per_atom": 19}, "structure": {"cell": {"a": 3.709, "b": 3.774, "c": 14.649}, "sites": [["Zr", "2a", 0, 0, 0], ["Zr", "2b", 0.5, 0, 0.1987], ["Al", "2a", 0, 0, 0.3493], ["Si", "2a", 0, 0, 0.6549], ["Si", "2b", 0.5, 0, 0.5442], ["Si", "2b", 0.5, 0, 0.8501]], "relaxed_in": "r²SCAN", "before_relaxation": {"source": "a guess, made by putting other elements into another crystal's structure, and relaxing or resizing it with learned potentials", "space_group": "Amm2", "cell": {"a": 3.693, "b": 3.752, "c": 14.913}, "sites": [["Zr", "2a", 0, 0, 0], ["Zr", "2b", 0.5, 0, 0.2011], ["Al", "2a", 0, 0, 0.3508], ["Si", "2a", 0, 0, 0.6541], ["Si", "2b", 0.5, 0, 0.5464], ["Si", "2b", 0.5, 0, 0.8508]]}}, "notes_on_the_results": {"notes": ["The relaxed crystal is itself among the listed phases, one built by analogy with a form of Ti₂AlSi₃.", "No lower state came from starting with parallel spins."]}, "run_times": {"relaxation_and_ground_state": ["The learned potential PET-MAD, first guess at the structure, which DFT may not use (6 atoms): 13 s on 4 vCPUs (AMD EPYC).", "r²SCAN single point, 5 runs (6 atoms): from 5 s (320 k-points, light settings) to 12 s (896 k-points) on 4 vCPUs (AMD EPYC), summing to 45 s.", "r²SCAN relaxation (6 atoms, 384 k-points, 6 steps): 13 s on 4 vCPUs (AMD EPYC).", "r²SCAN single point with band energies (6 atoms, 448 k-points, bands at 351 k-points): 7 s on 16 vCPUs (AMD EPYC).", "Together these used 6.6 vCPU-minutes."]}}